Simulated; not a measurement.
{"formula": "NbRuRhPt", "space_group": "Pmmm", "property": "optical response and colour of a metal", "method": {"name": "r²SCAN", "program": "dft", "known_error": "In our tests on 21 metals, its reflectance near 633 nm missed the measured one by 4 percentage points in the median, but by 19 to 28 in copper, TiN and AuAl₂, and in an earlier test by 38 in VN."}, "notes": ["The spectrum is that of independent particles, without local fields or spin–orbit coupling. The free electrons' damping isn't calculated, but taken as 0.1 eV. The transitions between bands are smeared by 0.1 eV, and their lifetimes, which would smooth peaks and dips, are left out.", "A reflectance is a flat surface's at normal incidence, and the colour is that of its mirror reflection in daylight. They and ε are means over polarisations. The film is free-standing and has that mean ε, and the sunlight is AM1.5G. The sphere is far smaller than the wavelength, and a value for a range is a mean over photon energy.", "The lowest plasmon is taken as the first energy at which ε₁ rises through zero with an ε₂ under 2, or under 5 if that zero is sharp. The strongest peak of energy loss can lie far higher. Over 8 eV ε₁ often grazes zero, so the plasmon can be many eV wide, and another zero could have counted. Its energy hasn't been tested against measurement."], "structure": {"cell": {"a": 3.815, "b": 3.884, "c": 3.986}, "sites": [["Nb", "1a", 0, 0, 0], ["Ru", "1f", 0.5, 0.5, 0], ["Rh", "1d", 0.5, 0, 0.5], ["Pt", "1g", 0, 0.5, 0.5]], "relaxed_in": "r²SCAN", "starting_structure": "a calculated one from the Alexandria database"}, "values": {"unscreened_plasma_energy_of_free_electrons_eV": 5.49, "least_unscreened_plasma_energy_over_polarisations_eV": 5.07, "polarisation_of_plasmon_and_onset": "along c", "lowest_plasmon_eV": 12.95, "interband_onset_eV": null, "reflectance_percent": {"450 nm": 65, "550 nm": 66, "633 nm": 66, "650 nm": 66}, "permittivity_at_633_nm": {"ε1": 5.3, "ε2": 53}, "interband_ε2": {"0.5 eV": 33, "0.75 eV": 32, "1 eV": 35, "1.25 eV": 37, "1.5 eV": 45, "2 eV": 52, "3 eV": 33, "5 eV": 8.2}, "colour_CIELAB": {"L*": 85, "a*": 0, "b*": 1, "C*": 1}, "sunlight_absorbed_by_an_opaque_piece_percent": 35, "daylight_through_a_10_nm_film_percent": 8, "width_of_hyperbolic_range_eV": 0.0, "absorption_of_a_small_sphere_in_water_um2_per_um3": {"400 to 700 nm": 6.5, "700 to 1350 nm": 2.6}, "mean_interband_ε2_from_800_to_2500_nm": 36}, "ground_state": {"method": "r²SCAN", "program": "dft", "energy_above_hull_meV_per_atom": 0, "magnetic_order": "none"}, "notes_on_the_results": {"notes": ["The free electrons' plasma energy is 5.49 eV (5.1 along a, 5.3 along b and 6.1 along c). The plasmon is given for light polarised along c, where the crystal conducts best. That polarisation's ε₁ first rises through zero at 1.20 eV, but with an ε₂ of 29 that is too damped to count as a plasmon. The lowest zero that is sharp, or has little loss, is the plasmon at 12.95 eV.", "Up to 8 eV, the mean ε₂ of the transitions between bands has a local peak of 55 at 1.8 eV. For light polarised along c, the ε₂ of the transitions between bands is already over 1 at 0.3 eV, the lowest energy that is looked at, so no onset is given. A clear window, in which it stays under 1 just above the plasmon, is looked for only where the plasmon lies under 5 eV.", "At 633 nm, by axis, ε is 9.4 + 62i along a, 0.41 + 64i along b and 6.0 + 34i along c. Depending on the polarisation, it reflects 68% along a, 70% along b and 60% along c, a contrast of 11 points by the unrounded values.", "The absorption of a small sphere of it in water has no strong, clear peak between 0.5 and 5 eV, but rises to 40 μm² per μm³ by 5 eV. The sphere's plasmon needs ε₁ near −3.5 and a small ε₂.", "From 1.97 eV to 3.04 eV, ε₁ is negative for one polarisation and positive for another, and that is the widest of several such stretches. But to count as hyperbolic it has to be larger in size than ε₂ in both, and no such range is 0.05 eV wide. Within that stretch it comes nearest at 2.20 eV, where ε is −1.5 + 56i along a, −8.0 + 48i along b and 6.3 + 32i along c."]}, "run_times": {"this_property": ["r²SCAN single point with independent-particle optics (4 atoms, 1,024 k-points, 72 bands, k·p interpolation between the k-points): 63 s on 4 vCPUs (AMD EPYC)."]}}